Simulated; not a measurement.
{"formula": "YFeNi", "space_group": "Imma", "property": "optical response and colour of a metal", "method": {"name": "r²SCAN", "program": "dft", "known_error": "In our tests on 21 metals, its reflectance near 633 nm missed the measured one by 4 percentage points in the median, but by 19 to 28 in copper, TiN and AuAl₂, and in an earlier test by 38 in VN."}, "notes": ["The spectrum is that of independent particles, without local fields or spin–orbit coupling. The free electrons' damping isn't calculated, but taken as 0.1 eV. The transitions between bands are smeared by 0.1 eV, and their lifetimes, which would smooth peaks and dips, are left out.", "A reflectance is a flat surface's at normal incidence, and the colour is that of its mirror reflection in daylight. They and ε are means over polarisations. The film is free-standing and has that mean ε, and the sunlight is AM1.5G. The sphere is far smaller than the wavelength, and a value for a range is a mean over photon energy.", "These are the figures of the magnetic order that is given, and can change much with that order. The plasma energy and colour can be far off if the moments are false.", "The lowest plasmon is taken as the first energy at which ε₁ rises through zero with an ε₂ under 2, or under 5 if that zero is sharp. The strongest peak of energy loss can lie far higher. Over 8 eV ε₁ often grazes zero, so the plasmon can be many eV wide, and another zero could have counted. Its energy hasn't been tested against measurement.", "The remaining notes are on the crystal's structure and ground state.", "r²SCAN puts the magnetic metals Cr, Fe and Co too low in energy beside many of their compounds, so one that has been made can seem unstable, most of all where that element is among its competing phases.", "r²SCAN can give a metal moments that are too large, or that the real one lacks, and can choose the wrong order."], "values": {"unscreened_plasma_energy_of_free_electrons_eV": 3.59, "least_unscreened_plasma_energy_over_polarisations_eV": 3.46, "polarisation_of_plasmon_and_onset": "none, as they are those of the mean ε", "lowest_plasmon_eV": 13.75, "interband_onset_eV": null, "reflectance_percent": {"450 nm": 51, "550 nm": 56, "633 nm": 59, "650 nm": 60}, "permittivity_at_633_nm": {"ε1": -4.3, "ε2": 22}, "interband_ε2": {"0.5 eV": 43, "0.75 eV": 42, "1 eV": 46, "1.25 eV": 35, "1.5 eV": 29, "2 eV": 21, "3 eV": 15, "5 eV": 7.0}, "plasmonic_quality_−ε1/ε2_at_633_nm": 0.2, "colour_CIELAB": {"L*": 80, "a*": 1, "b*": 4, "C*": 4}, "sunlight_absorbed_by_an_opaque_piece_percent": 40, "daylight_through_a_10_nm_film_percent": 23, "width_of_hyperbolic_range_eV": 0.0, "absorption_of_a_small_sphere_in_water_um2_per_um3": {"400 to 700 nm": 15, "700 to 1350 nm": 4.4}, "mean_interband_ε2_from_800_to_2500_nm": 39}, "structure": {"cell": {"a": 4.973, "b": 5.295, "c": 7.33}, "sites": [["Y", "4e", 0, 0.25, 0.6219], ["Fe", "4c", 0.25, 0.25, 0.25], ["Ni", "4a", 0, 0, 0]], "relaxed_in": "r²SCAN", "starting_structure": "a calculated one from the Alexandria database"}, "ground_state": {"method": "r²SCAN", "program": "dft", "energy_above_hull_meV_per_atom": 99, "magnetic_order": "ferromagnetic"}, "notes_on_the_results": {"notes": ["The free electrons' plasma energy is 3.59 eV (3.7 along a, 3.5 along b and 3.6 along c). The mean ε₁ first rises through zero at 0.61 eV, but with an ε₂ of 46 that is too damped to count as a plasmon. The lowest zero that is sharp, or has little loss, is the plasmon at 13.75 eV.", "The mean ε₂ of the transitions between bands is already over 1 at 0.3 eV, the lowest energy that is looked at, so no onset is given. A clear window, in which it stays under 1 just above the plasmon, is looked for only where the plasmon lies under 5 eV.", "At 633 nm, depending on the polarisation, it reflects 57% along a, 59% along b and 61% along c, a contrast of 4 points.", "The absorption of a small sphere of it in water has no strong, clear peak between 0.5 and 5 eV, but rises to 74 μm² per μm³ by 5 eV. The sphere's plasmon needs ε₁ near −3.5 and a small ε₂.", "From 1.27 eV to 1.64 eV, ε₁ is negative for one polarisation and positive for another, and that is the widest of several such stretches. But to count as hyperbolic it has to be larger in size than ε₂ in both, and no such range is 0.05 eV wide. Within that stretch it comes nearest at 1.40 eV, where ε is −6.0 + 28i along a, −0.14 + 27i along b and 2.0 + 34i along c."]}, "run_times": {"this_property": ["r²SCAN single point with independent-particle optics (6 atoms, 1,024 k-points, 110 bands, k·p interpolation between the k-points, spin-polarised): 37 s on 16 vCPUs (AMD EPYC)."]}}